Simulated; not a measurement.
{"formula": "FeBO3", "space_group": "R-3c", "property": "the band gap in the modified Becke–Johnson potential, a semilocal stand-in for a hybrid", "method": {"name": "the mBJ potential, starting from the crystal as relaxed in r²SCAN+U (U = 2.5 eV on Fe)", "program": "VASP 6.6.1", "run_in": "mBJ", "in_general": "Tran and Blaha's potential (2009) is made for gaps. It is self-consistent on the ground state's structure and magnetic order, without spin–orbit coupling. In our tests against measured gaps, it erred by 0.2 eV without bias for 29 common s–p semiconductors, where r²SCAN was 0.55 too low. mBJ averaged 0.7 too low for wide-gap insulators, 0.4 for empty d shells and 1.3 for copper(I). Open d shells can be far off. VASP gives the potential and its levels, and our own scripts find the band edges.", "caveats": ["The authors of mBJ fitted its two parameters to the measured band gaps of 23 solids, and this crystal may have been among them."]}, "structure": {"cell": {"a": 4.633, "c": 14.535}, "sites": [["Fe", "6b", 0, 0, 0], ["B", "6a", 0, 0, 0.25], ["O", "18e", 0.2972, 0, 0.25]], "relaxed_in": "r²SCAN+U (U = 2.5 eV on Fe)", "starting_structure": "a measured one from the Crystallography Open Database"}, "values": {"band_gap_in_mBJ_in_eV": 2.77, "excess_of_the_least_direct_gap_over_the_band_gap_in_mBJ_in_eV": 0.08}, "notes_on_the_results": {"notes": ["Band gap in mBJ, by VASP, on the structure and in the magnetic order that r²SCAN+U gave: 2.77 eV, indirect, from the zone-boundary point k = (0.5, 0, 0.5) to the zone-boundary point k = (0, 0.5, 1). The least direct gap is 2.84 eV, at the zone-boundary point k = (0.5, 0, 0.5). Here k is in the reciprocal axes of the conventional cell.", "The potential's strength c, which follows from the cell's mean of |∇ρ|/ρ, is 1.42. Becke and Johnson's own potential has c = 1.", "Band gap in r²SCAN+U itself, by our DFT code in the ground state: 2.63 eV, direct, at the zone-boundary point k = (0.5, 0, 0.5).", "Moments within atomic spheres in mBJ: Fe 4.11 μB (r²SCAN+U has 4.05)."]}, "run_times": {"this_calculation": ["VASP, mBJ ground state and band-edge search, including its r²SCAN start (10 atoms, 100 k-points, spin-polarised): 2.8 min on 16 vCPUs (Intel Xeon)."]}}